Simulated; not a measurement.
{"formula": "Ca2NiPtN", "space_group": "P4/mmm", "property": "magnetic moments under pressure", "method": {"name": "r²SCAN, from cells of slightly less and more volume with the shape and atoms relaxed, at 0 K", "program": "dft", "known_error": "In our tests of r²SCAN on three strongly magnetic metals, the net moment's fall with pressure was within 12% of the measured one in two of them, but three times too small in YFe₂, and in 29 crystals whose d ln m/d ln V was 1 or more, another meta-GGA found no magnetic order in half, and typically differed by a factor of two in the rest."}, "notes": ["The values leave out spin–orbit coupling.", "The remaining notes are on the crystal's structure and ground state.", "A non-collinear magnetic order, of which none was calculated, may be lower.", "r²SCAN can give a metal moments that are too large, or that the real one lacks, and can choose the wrong order."], "caution": "The crystal's structure or ground state is in some doubt; see the notes after the results.", "values": {"log_moment_slope_with_log_volume": 0.75, "hydrostatic_bulk_modulus_GPa": 88.8}, "structure": {"cell": {"a": 4.96, "c": 3.521}, "sites": [["Ca", "2e", 0, 0.5, 0.5], ["Ni", "1a", 0, 0, 0], ["Pt", "1c", 0.5, 0.5, 0], ["N", "1b", 0, 0, 0.5]], "relaxed_in": "r²SCAN", "starting_structure": "a calculated one from the Alexandria database"}, "ground_state": {"method": "r²SCAN", "program": "dft", "energy_above_hull_meV_per_atom": 45, "magnetic_order": "antiferromagnetic"}, "notes_on_the_results": {"notes": ["With 2% less and more volume (steps of 0.02 in ln V), and the shape and atoms relaxed, in the same magnetic order, the pressure changes by +1.85 and −1.70 GPa, which is a bulk modulus of 88.8 GPa. Each 1% of volume changes a by 0.42% and c by 0.16%.", "The integral of the spin density's size, which is 0.17 μB per atom, changes by −1.52% when squeezed and by +1.49% when stretched, so d ln m/d ln V is 0.75.", "The remaining notes are on the crystal's structure and ground state.", "The ground state's bands, in r²SCAN, touch or overlap only slightly, and that functional can close a real gap."]}, "run_times": {"this_property": ["r²SCAN relaxation in a fixed cell, 7 runs (20 atoms, 120 k-points, spin-polarised): from 32 s to 58 s (both of those: 2 steps) on 16 vCPUs, summing to 5.1 min."]}}